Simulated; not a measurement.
{"formula": "Sr3Ni7N4", "space_group": "Immm", "property": "electric field gradients and quadrupole couplings", "method": {"name": "r²SCAN", "program": "our DFT code", "known_error": "In our tests on 74 crystals, none a known magnet or with a U, 83 quadrupole couplings lay typically 10% from the measured ones, but small ones can be far off, and in four salts with nearly degenerate d orbitals Fe's Mössbauer splittings were mostly 1.6 to 3 times too large."}, "notes": ["The gradients are for atoms at rest. Vzz is the tensor's principal value of largest size. A coupling is the size of eQVzz/h, for the isotope's tabulated quadrupole moment Q (Stone, IAEA, INDC(NDS)-0833, 2021). A site's number counts its element's sites in the structure's order.", "The remaining notes are on the crystal's structure and ground state.", "r²SCAN can give a metal moments that are too large, or that the real one lacks, and can choose the wrong order."], "caution": "Some of these results are doubtful; see the notes after them.", "structure": {"cell": {"a": 3.773, "b": 7.08, "c": 16.503}, "sites": [["Sr", "2a", 0, 0, 0], ["Sr", "4i", 0, 0, 0.2253], ["Ni", "2c", 0.5, 0.5, 0], ["Ni", "4j", 0.5, 0, 0.3937], ["Ni", "8l", 0, 0.2543, 0.3837], ["N", "4i", 0, 0, 0.3873], ["N", "4j", 0.5, 0, 0.1173]], "relaxed_in": "r²SCAN", "starting_structure": "a calculated one, made by putting other elements into a structure from the Materials Project or the Crystallography Open Database and relaxing it with the learned potential PET-OMat"}, "values": {"sites": {"Sr1": {"Vzz_1e21_V_per_m2": 8.48, "asymmetry": 0.11, "isotope": "87Sr", "quadrupole_coupling_size_MHz": 62.5, "highest_NQR_line_MHz": 10.4}, "Sr2": {"Vzz_1e21_V_per_m2": -8.58, "asymmetry": 0.79, "isotope": "87Sr", "quadrupole_coupling_size_MHz": 63.3, "highest_NQR_line_MHz": 10.0}, "Ni1": {"Vzz_1e21_V_per_m2": -3.68, "asymmetry": 0.18, "isotope": "61Ni", "quadrupole_coupling_size_MHz": 14.4, "highest_NQR_line_MHz": 7.25}, "Ni2": {"Vzz_1e21_V_per_m2": -4.26, "asymmetry": 0.58, "isotope": "61Ni", "quadrupole_coupling_size_MHz": 16.7, "highest_NQR_line_MHz": 8.81}, "Ni3": {"Vzz_1e21_V_per_m2": 3.5, "asymmetry": 0.12, "isotope": "61Ni", "quadrupole_coupling_size_MHz": 13.7, "highest_NQR_line_MHz": 6.88}, "N1": {"Vzz_1e21_V_per_m2": -1.69, "asymmetry": 0.06, "Vzz_axis": "along b (towards a neighbouring Ni)", "isotope": "14N", "quadrupole_coupling_size_MHz": 0.837, "highest_NQR_line_MHz": 0.641}, "N2": {"Vzz_1e21_V_per_m2": -2.27, "asymmetry": 0.49, "Vzz_axis": "along b (towards a neighbouring Ni)", "isotope": "14N", "quadrupole_coupling_size_MHz": 1.12, "highest_NQR_line_MHz": 0.982}}}, "ground_state": {"method": "r²SCAN", "program": "our DFT code", "energy_above_hull_meV_per_atom": 34, "magnetic_order": "antiferromagnetic"}, "notes_on_the_results": {"notes": ["By Löwdin's projections, N1's p orbital along the axis of Vzz holds 1.50 electrons, and the two across it 1.46 each on average; N2's p orbital along the axis of Vzz holds 1.47 electrons, and the two across it 1.41 each on average. These counts move charge from anions to cations, so they compare only between sites with like neighbours, and to about 0.03 electron. In our tests an imbalance of under 0.2 electron followed the gradient poorly.", "The gradient at Ni1, Ni2 and Ni3 is less sure than the known error says. In our repeats of gradients over 0.3 × 10²¹ V/m² that passed our other checks, our DFT code's and VASP's sizes differed by over a quarter at 17 of 48 sites of Ni and 12 of 44 of Ir, against 4% of all others.", "At Sr1, Sr2, Ni1, Ni2 and Ni3, a coarser mesh of k-points may change the gradient by up to a quarter, or by 0.04 × 10²¹ V/m² where it is small.", "The gradients are those of the magnetic state, whose order, uneven filling of the orbitals or slight distortion can give a site a gradient or an asymmetry that the structure's symmetry forbids. Where it makes a site's atoms differ, the largest is given. Vzz runs from +2.62 to +3.50 at Ni3. An NQR line leaves out the hyperfine field of that order, which would split it.", "The remaining notes are on the crystal's structure and ground state.", "In its magnetic order, a distortion shifts atoms by up to 0.04 Å, which is averaged out in the structure that is given.", "Without a U, r²SCAN may turn an insulating nitride with moments into a metal: in our tests HSE06 opened a gap of over 0.3 eV in 12 of 40 such metals."]}, "run_times": {"this_property": ["Our DFT code, r²SCAN single point with electric field gradients, 2 runs (28 atoms, spin-polarised): 60 s (144 k-points) and 90 s (240 k-points) on 16 vCPUs (AMD EPYC).", "Our DFT code, r²SCAN single point (28 atoms, 240 k-points, spin-polarised): 2.2 min on 16 vCPUs (AMD EPYC).", "Together these used 75 vCPU-minutes."]}}